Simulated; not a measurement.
{"formula": "Gd3NbO7", "space_group": "Pnma", "property": "Bader charges", "method": {"name": "r²SCAN, with Bader's analysis of the density", "program": "our DFT code", "known_error": "In our tests on over 100 crystals, our DFT code's and VASP's mean charges of an element differed by 0.01 e in the median, and by about 0.3 e at most, in perchlorates, where our DFT code's match a calculation with all the electrons."}, "notes": ["Sites are numbered by element in the order of the structure's list, and are given only where an element's atoms differ by 0.05 e or more.", "A Bader charge is not an oxidation state: in a salt it's usually smaller, and in an alloy it also counts how the atoms share the space.", "Our own script averages the atoms' charges, and gives any maximum of the density on a bond between two like atoms of a non-metal or metalloid to those atoms.", "The remaining notes are on the crystal's structure and ground state.", "In a wide-gap oxide of Ti, V, Nb, Ta, Mo or W, the gap in r²SCAN is typically 0 to 15% below the measured edge of absorption, by our tests.", "r²SCAN can choose the wrong magnetic order, or give one to a crystal that really has none."], "caution": "The crystal's structure or ground state is in some doubt; see the notes after the results.", "values": {"mean_charges_e": {"Gd": 2.17, "Nb": 2.87, "O": -1.34}, "charges_of_unlike_sites_e": {"O1": -1.31, "O2": -1.34, "O3": -1.29, "O4": -1.4}, "mean_basin_volumes_Å3": {"Gd": 14.7, "Nb": 8.8, "O": 14.0}}, "structure": {"cell": {"a": 7.479, "b": 10.679, "c": 7.543}, "sites": [["Gd", "4c", 0.0138, 0.25, 0.2066], ["Gd", "8d", 0.2495, 0.5227, 0.0399], ["Nb", "4c", 0.0037, 0.25, 0.7471], ["O", "4c", 0.2479, 0.25, 0.6652], ["O", "8d", 0.0376, 0.126, 0.9521], ["O", "8d", 0.0431, 0.6121, 0.4087], ["O", "8d", 0.2428, 0.6169, 0.7706]], "relaxed_in": "r²SCAN", "starting_structure": "a calculated one from the Materials Project"}, "ground_state": {"method": "r²SCAN", "program": "our DFT code", "energy_above_hull_meV_per_atom": 6, "magnetic_order": "antiferromagnetic", "kind_of_order_is_decided_in_this_method": false}, "notes_on_the_results": {"notes": ["The remaining notes are on the crystal's structure and ground state.", "The crystal lies 6 meV per atom above another structure of this formula, one from the Materials Project in space group C222_1.", "The magnetic order is undecided, since the lowest states are too close to rank with confidence.", "The gap depends on the order: in r²SCAN and on the same k-points, another state, with a net moment of 7.0 μB per formula unit, has a gap that is 0.12 eV narrower."]}, "run_times": {"this_property": ["Our DFT code, r²SCAN single point with Bader charges (44 atoms, 72 k-points, spin-polarised): 2.5 min on 16 vCPUs (AMD EPYC)."]}}